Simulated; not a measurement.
{"formula": "Pd(AsF6)Br", "space_group": "P1", "property": "relaxed structure and formation energy", "method": {"name": "r²SCAN+rVV10", "program": "dft", "known_error": "On layered crystals in our tests, it missed measured formation enthalpies by 0.08 eV per atom and volumes by 1.9% on average; but in 131 F-rich crystals, r²SCAN+rVV10, mostly without a U, made every volume smaller than the measured one, by 6% on average. Its competing phases and elements may have used any of our builds. Put on one zero, their energies agreed within 0.13 meV per atom in nine of ten, but about one magnetic run in fifty ended in another state."}, "notes": ["The hull is built from a list of measured and predicted phases of these elements, in the same method. Most of those were relaxed by a learned potential and then loosely by DFT, which in a few left the potential's cell as it was.", "In our tests the cohesive energies of 22 transition metals missed by 0.4 eV per atom on average, and a compound carries its elements' errors in proportion.", "A label such as F1 counts that element's sites, in the structure's order.", "Our list of phases has no other structure of this formula, so none was compared."], "caution": "Some of these results are doubtful; see the notes after them.", "values": {"formation_energy_eV_per_atom": -1.755, "energy_above_hull_meV_per_atom": 92, "cohesive_energy_eV_per_atom": 3.34, "band_gap_eV": 0.28, "gap_is_direct": false, "least_direct_gap_eV": 0.45, "density_g_per_cm3": 4.51, "volume_Å3_per_atom": 15.36, "magnetic_order": "none", "dimensions_of_bonding": 2, "is_polar": true, "nearest_neighbours_Å": {"As–F": 1.7, "Pd–F": 2.08, "Pd–Br": 2.43}, "neighbours": {"Pd": "3 F (2 at 2.08 and 1 at 2.69 Å, the nearest two 173° apart) and 2 Br at 2.43 and 2.45 Å [1 more F at 3.01 Å]", "As": "6 F at 1.70 to 1.81 Å [AsF₆ octahedron]", "Br": "2 Pd at 2.43 and 2.45 Å (147° apart)", "F1 and F6": "1 As at 1.81 Å and 1 Pd at 2.08 Å (As–F–Pd 132 to 135°)", "F2": "1 As at 1.73 Å and 1 Pd at 2.69 Å (As–F–Pd 145°)", "F3, F4 and F5": "1 As at 1.70 to 1.72 Å"}, "lowest_mixture_of_other_formulas": [{"formula": "Pd(AsF6)2", "space_group": "P-1", "share_of_atoms": 0.833, "formation_energy_eV_per_atom": -2.136, "structure_is_from": "our own calculations"}, {"formula": "PdBr2", "space_group": "P2_1/c", "share_of_atoms": 0.167, "formation_energy_eV_per_atom": -0.4, "structure_is_by_analogy": true}], "energy_above_that_mixture_meV_per_atom": 92}, "structure": {"cell": {"a": 4.672, "b": 5.031, "c": 6.169, "alpha": 101.35, "beta": 90.06, "gamma": 103.2}, "sites": [["Pd", "1a", 0, 0, 0], ["As", "1a", 0.9807, 0.4736, 0.5078], ["Br", "1a", 0.4732, 0.8816, 0.0449], ["F", "1a", 0.0633, 0.1659, 0.3379], ["F", "1a", 0.103, 0.3787, 0.7392], ["F", "1a", 0.3261, 0.6609, 0.4771], ["F", "1a", 0.6368, 0.2888, 0.5459], ["F", "1a", 0.8555, 0.5563, 0.2725], ["F", "1a", 0.9075, 0.789, 0.6722]], "relaxed_in": "r²SCAN+rVV10", "before_relaxation": {"source": "a calculated one from the Alexandria database", "space_group": "P1", "cell": {"a": 4.741, "b": 5.666, "c": 6.154, "alpha": 102.25, "beta": 90.61, "gamma": 101.88}, "sites": [["Pd", "1a", 0, 0, 0], ["As", "1a", 0.9878, 0.4826, 0.5086], ["Br", "1a", 0.4778, 0.9014, 0.054], ["F", "1a", 0.0786, 0.2011, 0.3356], ["F", "1a", 0.1253, 0.4081, 0.7461], ["F", "1a", 0.3254, 0.6551, 0.4707], ["F", "1a", 0.6512, 0.3128, 0.5522], ["F", "1a", 0.8476, 0.548, 0.2681], ["F", "1a", 0.9043, 0.7712, 0.6761]]}}, "notes_on_the_results": {"notes": ["DFT reaches this structure both by itself and after a learned potential has taken the relaxation's first steps. No distortion of lower symmetry was looked for, except any that an order of spins or orbitals brings, so the crystal may be unstable against one.", "With a gap as narrow as this crystal's, r²SCAN+rVV10 can put the wrong valley lowest, as it does in Ge.", "Through its 2 Br and 3 F, Pd shares corners with 2 Pd (Pd–Br–Pd 147°) and 3 As. Through its 6 F, As shares corners with 3 Pd.", "The strongest bonds, judged by their lengths, form layers, and the shortest contact between those is Pd–F at 2.69 Å.", "The formation energy is relative to fcc Pd (ferromagnetic in r²SCAN+rVV10, unlike the real metal; the moments lower that metal by about 10 meV per Pd atom), grey As, solid Br₂ and F₂ molecules.", "No moments survive from a start with parallel spins.", "The band gap is indirect, from the zone-boundary point k = (0.5, 0, 0) to the zone-boundary point k = (0, 0.5, −0.5). The least direct gap lies at the zone-boundary point k = (0, 0.5, −0.5). Here k is in the reciprocal axes of the conventional cell.", "In r²SCAN+rVV10, a gap as narrow as this crystal's is often half the real one, or less."]}, "run_times": {"relaxation_and_ground_state": ["The learned potential PET-MAD, first guess at the structure, which DFT may not use (9 atoms): 18 s on 4 vCPUs (AMD EPYC).", "r²SCAN+rVV10 single point, 3 runs (9 atoms): from 16 s (96 k-points, light settings) to 48 s (60 k-points, spin-polarised) on 4 vCPUs (Intel Xeon), summing to 1.8 min.", "r²SCAN+rVV10 single point, 3 runs (9 atoms): from 12 s (96 k-points, spin-polarised, light settings) to 20 s (320 k-points) on 16 vCPUs (Intel Xeon), summing to 49 s.", "r²SCAN+rVV10 relaxation, 4 runs (9 atoms): from 13 s (280 k-points, 2 steps) to 28 s (140 k-points, 9 steps) on 16 vCPUs (Intel Xeon), summing to 72 s.", "r²SCAN+rVV10 single point with band energies, 2 runs (9 atoms, 160 k-points): 10 s (bands at 39 k-points) and 28 s (bands at 468 k-points) on 16 vCPUs (Intel Xeon).", "Together these used 51 vCPU-minutes."]}}